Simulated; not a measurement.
{"formula": "CeAm2Po3", "space_group": "Immm", "property": "electric field gradients and quadrupole couplings", "method": {"name": "r²SCAN+rVV10", "program": "dft", "known_error": "These runs use the DFT code's usual PAW data, as the ground state did."}, "notes": ["The gradients are for atoms at rest. Vzz is the tensor's principal value of largest size. A site's number counts its element's sites in the structure's order.", "Spin–orbit coupling is left out, which can move the gradients at and beside Ce, Am and Po. In our tests it moved some heavy elements' by next to nothing, and Bi's in Bi₂Se₃ by over half.", "We haven't compared a gradient at Po1 and Po2 with measurement, so the known error doesn't cover it.", "The remaining notes are on the crystal's structure and ground state.", "One compound that might be among its lowest competing phases, Ce₂Po (structure by analogy, space group Pnma, with 36 atoms in its primitive cell), went uncalculated, so the energy above the hull may be too low.", "Nearly all the compounds of Am and Po from which the hull is built are copies of like elements' compounds, so a missing competing phase is likelier than usual.", "r²SCAN leaves the 4f electron of trivalent Ce at the Fermi level, which can make an insulator a metal. A partly filled 4f shell has several states in r²SCAN, and a calculation can end in one that is up to 0.1 eV per atom above the lowest.", "A partly filled 5f shell has several states in r²SCAN, and a calculation can end in one that is up to 0.1 eV per atom above the lowest, with another gap and another ranking of the magnetic orders. In our tests, r²SCAN's volumes for metals with moments on americium ran from 4 to 15% too large. In our tests against measurement, r²SCAN bound trivalent americium too weakly, by about 0.8 eV for each Am atom, and tetravalent by 0.4. So it can make americium divalent where it really isn't.", "The ground state's moments on americium are the spins alone, without the orbital moments that spin–orbit coupling brings. In trivalent americium, the usual kind, the orbital moment cancels the spin, so americium may really have no moment.", "DFT can miss strong correlation in the 5f bands of americium, so the real states at the Fermi level may be quite different.", "r²SCAN+rVV10 can give a metal moments that are too large, or that the real one lacks, and can choose the wrong order."], "caution": "The crystal's structure or ground state is in some doubt; see the notes after the results.", "values": {"sites": {"Ce": {"Vzz_1e21_V_per_m2": null}, "Am": {"Vzz_1e21_V_per_m2": null}, "Po1": {"Vzz_1e21_V_per_m2": -1.29, "asymmetry": 0.36, "Vzz_axis": "along b (towards a neighbouring Ce)"}, "Po2": {"Vzz_1e21_V_per_m2": 0.89, "asymmetry": 0.69}}}, "structure": {"cell": {"a": 4.648, "b": 6.577, "c": 13.973}, "sites": [["Ce", "2a", 0, 0, 0], ["Am", "4i", 0, 0, 0.3329], ["Po", "2d", 0.5, 0, 0.5], ["Po", "4j", 0.5, 0, 0.1671]], "relaxed_in": "r²SCAN+rVV10", "starting_structure": "a guess, made by putting other elements into another crystal's structure, with its cell estimated from like compounds, by learned potentials and a fit to DFT's volumes"}, "ground_state": {"method": "r²SCAN+rVV10", "program": "dft", "energy_above_hull_meV_per_atom": 0, "magnetic_order": "antiferromagnetic", "kind_of_order_is_decided_in_this_method": false}, "notes_on_the_results": {"notes": ["In 10²¹ V/m², Vzz comes out as −1.94 (asymmetry 0.79) at Ce and −0.29 (asymmetry 0.23) at Am. That isn't given as a value, since the f shell may be partly filled, and this calculation can't be relied on for which of its orbitals are filled.", "By Löwdin's projections in the DFT code, Po1's p orbital along the axis of Vzz holds 1.45 electrons, and the two across it 1.47 each on average; Po2's p orbital along the axis of Vzz holds 1.47 electrons, and the two across it 1.46 each on average. These counts move charge from anions to cations, so they compare only between sites with like neighbours, and to about 0.03 electron. In our tests an imbalance of under 0.2 electron followed the gradient poorly.", "The gradients are those of the magnetic state, whose order, uneven filling of the orbitals or slight distortion can give a site a gradient or an asymmetry that the structure's symmetry forbids. Where it makes a site's atoms differ, the largest is given. Vzz runs from +0.78 to +0.89 at Po2 and from −0.29 to +0.22 at Am.", "The remaining notes are on the crystal's structure and ground state.", "In its magnetic order, a distortion shifts atoms by up to 0.01 Å, which is averaged out in the structure that is given."]}, "run_times": {"this_property": ["r²SCAN+rVV10 single point with electric field gradients, 3 runs (12 atoms, 420 k-points, spin-polarised): 2.3 to 14 min each on 16 vCPUs (Intel Xeon), summing to 23 min.", "r²SCAN+rVV10 search for the lowest filling of the orbitals with electric field gradients (12 atoms, 420 k-points, spin-polarised): 28 min on 16 vCPUs (Intel Xeon).", "r²SCAN+rVV10 single point with electric field gradients on a coarser k-mesh as a check, 3 runs (12 atoms, 216 k-points, spin-polarised): 90 s to 2.6 min each on 16 vCPUs (Intel Xeon), summing to 6.5 min.", "r²SCAN+rVV10 search for the lowest filling of the orbitals with electric field gradients on a coarser k-mesh as a check (12 atoms, 216 k-points, spin-polarised): 17 min on 16 vCPUs (Intel Xeon).", "r²SCAN+rVV10 single point (12 atoms, 216 k-points, spin-polarised): 2.0 min on 16 vCPUs (AMD EPYC).", "Together these used 20 vCPU-hours."]}}